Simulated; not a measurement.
{"fragment": "SiH2N(C(CH3)(NCH(CH3)2))(CH(CH3)2)", "formula": "SiC8H19N2", "face": "CoSi₂(111)", "about": "Part of a network of reactions for the thermal atomic layer deposition of CoSi2 on itself. The slab was cut from the crystal at rev-vdW-DF2's lattice (a = 5.349 Å), and is 10.7 Å thick, with its lowest 50% of atoms held and Si outermost. In rev-vdW-DF2 it had the lowest surface energy of 18 endings of 9 low-index faces that aren't polar, each in its smallest cell, at chemical potentials midway between those of the film's equilibria with its two neighbouring solids. In rev-vdW-DF2's tests of this slab with Cl, CO and an adatom, a finer k-mesh than the energies' moved an energy of adsorption by up to 0.02 eV (1.6%), a wider cell (where the site was the same) by 0.01 eV (1.2%), and more held layers by 0.09 eV (7.5%), where the percentages are of those energies' mean size.", "method": "Plane-wave PAW DFT. rev-vdW-DF2 made the structures and vibrations, from starts that learned potentials proposed, and r²SCAN+rVV10, optB88-vdW and RPBE are single points on those structures. optB88-vdW is close kin to rev-vdW-DF2, so their agreement shows little, and RPBE has no dispersion, so it binds large fragments too weakly. A star marks what is adsorbed. Each fragment is alone in its cell on a clean face, where a film that grows is crowded and rough. Energies are electronic, with no zero-point energy unless they say so. The slab is Co48Si96, with its lowest 72 atoms held, in a cell of 1.49 nm² by 30 Å, with a dipole correction. Its k-mesh is 2×2 shifted for structures and 3×3 shifted for energies, which are extrapolated from a Gaussian smearing of 0.2 eV. Each energy had a search for lower electronic states. rev-vdW-DF2's also tested for a magnet, and the other methods have spin only where it found one. Free molecules and solids were relaxed in rev-vdW-DF2 too, in cells and meshes of their own, and each method has one cutoff for them and the slab. Atoms count as bonded within 1.22 times the sum of their covalent radii plus 0.1 Å, and hollows of different stacking aren't told apart. Wavenumbers are with the slab held still, so by the reduced mass the stretch of a bond to one of its atoms is too low, by up to about half where that atom is much the lighter.", "search": "The learned potential PET-MAD relaxed 112 starts, which were made by docking it at random sites. It then tried 96 changes to the lowest. Another learned potential relaxed 144 more starts. DFT relaxed 4 of the proposed structures.", "known_errors": ["Against 9 binding energies of H, O and small molecules on Ru, Rh and Ir, derived from measurements, the mean absolute error was 0.33 eV (29% of the mean size) in rev-vdW-DF2, 0.49 (43%) in r²SCAN+rVV10, 0.33 (29%) in optB88-vdW and 0.29 (25%) in RPBE. In rev-vdW-DF2, all of them were too strong. RPBE's error is mostly that of NH₃ and two alkanes, which it binds too weakly or not at all. In rev-vdW-DF2, 7 differences between them of over 0.2 eV (0.61 on average) were 25% off, and 100% had the right sign. So rev-vdW-DF2 missed our pass mark (0.2 eV and 25%, with differences under 50% off and 85% right in sign). Trends between faces are barely tested. No measured case had a halogen, a precursor or a large ligand, or was on Mo or a compound.", "A random 75 early fragments were searched again, about three times as hard and from another seed. In rev-vdW-DF2 that found a state over 0.1 eV lower (3% of a mean formation energy) in 6 of them, by at most 0.8 eV. The larger ones among them had had about 50 to 65 starts on PET-MAD, where later ones have 112."], "first_starts_that_became_something_else_on_PET-MAD": {"CH3CH(CH3)NCCH3* + SiH2NCH(CH3)2*": 10, "[CH3][CH]([CH3])[N]1[SiH2]2[N]([CH]([CH3])[CH3])[C]12[CH3]*": 3, "[CH3][CH]([CH3])[N]1[SiH]2[N]([CH]([CH3])[CH3])[C]12[CH3]* + H*": 3, "SiHN(C(CH3)(NCH(CH3)2))(CH(CH3)2)* + H*": 1, "others": 1}, "formation_energy_eV": {"reaction": "8 CH4(g) + 2 NH3(g) + SiH4(g) → SiH2N(C(CH3)(NCH(CH3)2))(CH(CH3)2)* + 11.5 H2(g)", "rev-vdW-DF2": 4.38, "r²SCAN+rVV10": 5.01, "optB88-vdW": 4.27, "RPBE": 7.95, "range": "3.68 eV, 68% of their mean size (0.74 eV without RPBE)", "signs": "agree"}, "in_rev-vdW-DF2": {"bonded": "N to 1 Si; Si to 1 Co and 2 Si", "bonds_to_the_slab_Å": {"N6–Si(s)": [1.93], "Si18–Co(s)": [2.27], "Si18–Si(s)": [2.7, 2.9]}, "own_bonds_Å": {"C1–C5": 1.5, "C5–N6": 1.34, "N6–C7": 1.49, "C7–C9": 1.53, "C7–C13": 1.54, "C5–N17": 1.34, "N17–Si18": 1.84, "Si18–H19": 1.5, "Si18–H20": 1.51, "N17–C21": 1.49, "C21–C23": 1.53, "C21–C27": 1.53}, "bader_charge_e": -0.14, "bader_charges_e": {"C1": 0.03, "C5": 1.03, "N6": -1.34, "C7": 0.31, "C9": 0.02, "C13": 0.01, "N17": -1.39, "Si18": 2.0, "C21": 0.32, "C23": 0.02, "C27": 0.03}, "work_function_eV": {"clean": 5.15, "with_it": 3.97}, "d_band_centre_of_the_bonded_atoms_when_clean_eV": -1.25, "largest_move_of_a_slab_atom_Å": 0.32, "poses_and_their_eV_above_it_on_the_structures_mesh": [["N to 1 Si; Si to 1 Co and 2 Si", 0.0], ["N to 1 Si; Si to 1 Co and 2 Si", 0.09], ["N to 1 Co and 1 Si; Si to 1 Co and 3 Si", 0.19]], "structure_Å": "C1 0.00 0.00 4.29; H2 -0.42 0.99 4.07; H3 0.95 0.14 4.82; H4 -0.68 -0.53 4.95; C5 0.24 -0.78 3.02; N6 1.23 -0.46 2.18; C7 2.35 0.44 2.59; H8 2.85 0.64 1.63; C9 3.36 -0.33 3.44; H10 4.25 0.30 3.62; H11 3.69 -1.24 2.92; H12 2.94 -0.62 4.42; C13 2.01 1.83 3.15; H14 2.83 2.51 2.87; H15 1.09 2.23 2.71; H16 1.92 1.85 4.24; N17 -0.51 -1.86 2.76; Si18 0.26 -3.20 1.77; H19 -0.54 -4.36 2.28; H20 1.60 -3.25 2.46; C21 -1.85 -2.15 3.34; H22 -2.30 -2.82 2.58; C23 -2.80 -0.95 3.42; H24 -2.62 -0.30 4.29; H25 -2.74 -0.34 2.50; H26 -3.83 -1.32 3.49; C27 -1.78 -2.94 4.64; H28 -1.13 -3.82 4.52; H29 -2.79 -3.29 4.91; H30 -1.39 -2.34 5.48; Si(s) 1.31 -0.93 0.30; Co(s) 0.26 -2.86 -0.48; Si(s) 1.36 -4.86 -0.06"}, "run_times": ["a search for a fragment's poses with the learned potential PET-MAD (174 atoms): 2,188 s on 16 vCPUs (AMD EPYC).", "relaxations with a learned potential, and not DFT (174 atoms): 36 s on one shared H100.", "rev-vdW-DF2 relaxation of a slab, 5 runs (144 to 174 atoms): 66 to 468 s each on 16 vCPUs (AMD EPYC, Intel Xeon).", "rev-vdW-DF2 single point on a slab, with a search for lower electronic states, 3 runs (144 to 174 atoms): 41 to 792 s each on 16 vCPUs (AMD EPYC, Intel Xeon).", "r²SCAN+rVV10 single point on a slab, with a search for lower electronic states, 2 runs (144 to 174 atoms): 256 to 340 s each on 16 vCPUs (AMD EPYC).", "optB88-vdW single point on a slab, with a search for lower electronic states, 2 runs (144 to 174 atoms): 76 to 124 s each on 16 vCPUs (AMD EPYC).", "RPBE single point on a slab, with a search for lower electronic states, 2 runs (144 to 174 atoms): 65 to 214 s each on 16 vCPUs (AMD EPYC, Intel Xeon).", "rev-vdW-DF2 force constants of an adsorbate by finite differences in the DFT code, 5 runs (174 atoms): 1,231 to 3,389 s each on 16 vCPUs (AMD EPYC, Intel Xeon)."]}